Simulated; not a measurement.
{"formula": "K4MnO4", "space_group": "P-1", "property": "Bader charges", "method": {"name": "r²SCAN+U (U = 1.7 eV on Mn), with Bader's analysis of the density", "program": "our DFT code", "known_error": "In our tests on over 100 crystals, our DFT code's and VASP's mean charges of an element differed by 0.01 e in the median, and by about 0.3 e at most, in perchlorates, where our DFT code's match a calculation with all the electrons."}, "notes": ["Sites are numbered by element in the order of the structure's list, and are given only where an element's atoms differ by 0.05 e or more.", "A Bader charge is not an oxidation state: in a salt it's usually smaller, and in an alloy it also counts how the atoms share the space.", "Our own script averages the atoms' charges, and gives any maximum of the density on a bond between two like atoms of a non-metal or metalloid to those atoms.", "The remaining notes are on the crystal's structure and ground state.", "In our tests on oxides, the gap in r²SCAN with a U missed measured ones by 0.5 eV on average, and was about as often too wide as too narrow.", "r²SCAN+U can choose the wrong magnetic order, or give one to a crystal that really has none."], "caution": "The crystal's structure or ground state is in some doubt; see the notes after the results.", "structure": {"cell": {"a": 6.235, "b": 6.423, "c": 9.388, "alpha": 78.28, "beta": 71.43, "gamma": 67.14}, "sites": [["K", "2i", 0.0091, 0.2797, 0.4386], ["K", "2i", 0.0839, 0.7552, 0.156], ["K", "2i", 0.2675, 0.2466, 0.0353], ["K", "2i", 0.4666, 0.2204, 0.6241], ["Mn", "2i", 0.3435, 0.7326, 0.7515], ["O", "2i", 0.1755, 0.5432, 0.8069], ["O", "2i", 0.1999, 0.96, 0.6304], ["O", "2i", 0.3282, 0.9029, 0.8883], ["O", "2i", 0.3673, 0.4561, 0.3434]], "relaxed_in": "r²SCAN+U (U = 1.7 eV on Mn)", "starting_structure": "a calculated one from the Materials Project"}, "values": {"mean_charges_e": {"K": 0.82, "Mn": 1.8, "O": -1.27}, "charges_of_unlike_sites_e": {"O1": -1.27, "O2": -1.24, "O3": -1.3, "O4": -1.28}, "mean_basin_volumes_Å3": {"K": 20.0, "Mn": 9.5, "O": 18.3}}, "ground_state": {"method": "r²SCAN+U", "program": "our DFT code", "energy_above_hull_meV_per_atom": 0, "magnetic_order": "ferromagnetic", "kind_of_order_is_decided_in_this_method": false}, "notes_on_the_results": {"notes": ["The remaining notes are on the crystal's structure and ground state.", "The magnetic order is undecided, since the lowest states are too close to rank with confidence.", "The gap depends on the order: in r²SCAN+U and on the same k-points, another state, with opposed spins and no net moment, has a gap that is 0.14 eV wider."]}, "run_times": {"this_property": ["Our DFT code, r²SCAN+U single point with Bader charges (18 atoms, 144 k-points, spin-polarised): 84 s on 16 vCPUs (Intel Xeon)."]}}